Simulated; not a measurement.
{"formula": "NaF", "space_group": "Fm-3m", "property": "the elastic constants, and the bulk, shear and Young's moduli", "method": {"name": "small strains, starting from the crystal as relaxed in revPBE", "program": "our DFT code", "run_in": "revPBE", "as_run": ["Our DFT code strained the relaxed crystal, in revPBE."], "in_general": "The cell is strained slightly along each independent direction, its atoms are relaxed, and the elastic constants are read from the stresses, in the ground state's own method and magnetic order. The moduli are Hill's means for a dense polycrystal at 0 K. They say how a perfect crystal gives at first, and nothing of when it yields or breaks. Our DFT code, VASP or ABINIT gives the forces and stresses, and our own scripts fit the constants to them. Outside our DFT code they also relax the atoms, and they correct VASP's stress for its cutoff."}, "notes": ["Our DFT code strained the relaxed crystal, in revPBE."], "structure": {"cell": {"a": 4.802}, "sites": [["Na", "4a", 0, 0, 0], ["F", "4b", 0.5, 0.5, 0.5]], "relaxed_in": "revPBE", "starting_structure": "a measured one from the Crystallography Open Database"}, "values": {"bulk_modulus_in_GPa": 38, "shear_modulus_in_GPa": 26, "Young's_modulus_in_GPa": 63}, "notes_on_the_results": {"notes": ["Elastic constants in GPa (atoms relaxed under strains of about 1%): C₁₁ = 72.4, C₁₂ = 20.4, C₄₄ = 25.7.", "A polycrystal, by Hill's mean: bulk modulus 37.7 GPa, shear modulus 25.8 GPa, Young's modulus 63.0 GPa, Poisson's ratio 0.22."]}, "run_times": {"this_calculation": ["Our DFT code, revPBE relaxation in a fixed cell for the elastic constants, 2 runs (2 atoms, 9×9×9 k-mesh, 1 step): 1 s each on 4 vCPUs (Intel Xeon)."]}}